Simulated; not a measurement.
{"material": "amorphous As₄₅Se₃₈S₁₇", "nominal_atomic_percent": {"As": 45.0, "S": 17.0, "Se": 38.0}, "how_its_cells_were_made": "A learned potential (a NEP) cooled 6 melts of about 100 atoms (starting temperature 1200 K) at 0.7 K/ps, under 0.3 GPa, and another, PET-MAD, annealed them. VASP, in r²SCAN+rVV10 without spin, then relaxed each glass's atoms and volume at 0 K. The melts were cooled under a load, which was chosen to bring six trial glasses near their measured densities. So fast a quench leaves more disorder than a real glass has, and the composition may really crystallise or unmix.", "cell": "Number 2 of 6. One cell's values scatter about the glass's.", "atoms_in_the_cell": {"As": 46, "S": 17, "Se": 39}, "structure": {"method": "A learned potential's quench, last relaxed in r²SCAN+rVV10 by our DFT code.", "cubic_cell_side_angstrom": 14.165, "positions_angstrom": {"As": [[7.06, 3.53, 11.36], [13.55, 7.37, 8.48], [13.05, 12.05, 10.72], [10.28, 6.55, 8.92], [8.4, 13.18, 12.26], [2.1, 1.36, 7.48], [3.77, 9.01, 3.42], [2.95, 7.16, 0.29], [9.81, 3.16, 4.64], [6.82, 6.27, 13.86], [12.69, 4.14, 4.6], [1.64, 5.75, 5.19], [3.47, 6.38, 7.71], [0.2, 13.38, 5.06], [10.32, 11.89, 6.21], [2.39, 3.65, 11.2], [0.91, 1.59, 11.13], [11.38, 3.76, 11.78], [7.14, 4.03, 7.96], [0.9, 2.68, 2.27], [10.83, 6.51, 13.96], [11.32, 10.2, 3.08], [0.41, 10.52, 7.16], [6.76, 13.53, 6.91], [11.93, 0.95, 9.59], [11.24, 3.44, 1.24], [1.34, 13.5, 1.33], [0.67, 11.23, 3.76], [4.14, 1.6, 1.02], [7.39, 1.22, 0.42], [8.87, 0.48, 7.73], [1.11, 12.4, 11.79], [4.72, 3.57, 8.46], [6.64, 10.05, 13.92], [0.13, 5.25, 13.0], [9.37, 5.08, 1.3], [4.21, 10.79, 11.0], [6.89, 9.84, 5.51], [4.43, 4.84, 2.3], [11.75, 6.63, 6.85], [4.22, 12.0, 8.78], [12.31, 11.42, 0.12], [8.37, 8.74, 1.09], [7.06, 5.48, 4.68], [4.96, 8.95, 9.43], [10.33, 9.31, 6.57]], "S": [[2.84, 1.63, 2.88], [7.27, 6.02, 6.89], [2.46, 6.01, 2.23], [12.57, 9.53, 1.25], [9.73, 8.41, 13.48], [8.78, 8.74, 5.0], [13.63, 2.48, 9.68], [13.87, 9.73, 5.13], [12.98, 9.6, 8.47], [13.93, 0.97, 1.21], [4.05, 10.06, 7.63], [5.86, 6.53, 1.78], [12.12, 6.93, 10.21], [0.84, 5.27, 10.82], [6.97, 5.26, 9.89], [4.25, 1.9, 7.01], [0.54, 11.83, 14.04]], "Se": [[8.95, 13.54, 0.42], [2.43, 13.6, 6.07], [3.08, 9.44, 1.15], [7.95, 12.11, 5.27], [5.87, 0.38, 2.14], [12.22, 4.26, 7.0], [9.83, 12.53, 8.47], [9.31, 8.8, 8.66], [3.08, 11.16, 4.24], [1.84, 10.28, 10.98], [0.64, 7.45, 13.81], [10.16, 1.82, 2.65], [5.45, 4.53, 12.94], [6.65, 12.2, 8.88], [6.07, 9.91, 3.25], [5.55, 2.06, 10.17], [9.28, 10.81, 1.91], [0.5, 2.71, 4.7], [3.02, 14.04, 13.86], [4.65, 5.0, 4.7], [9.72, 5.49, 12.07], [7.39, 3.11, 4.71], [10.0, 5.63, 3.52], [6.33, 0.22, 12.6], [2.23, 7.88, 6.2], [7.95, 10.81, 12.04], [12.07, 14.0, 11.75], [2.12, 3.97, 13.61], [13.25, 12.56, 7.01], [10.07, 0.64, 5.7], [5.75, 8.15, 12.7], [10.18, 2.58, 10.06], [2.3, 0.21, 9.68], [3.16, 7.4, 9.89], [12.27, 10.3, 12.13], [10.59, 2.21, 13.44], [11.91, 12.47, 3.15], [13.61, 6.33, 4.31], [1.59, 4.85, 7.51]]}}, "density": {"method": "The volume that VASP's r²SCAN+rVV10 gave after the learned potential's quench.", "known_error": "It was about 4% under the measured density in 32 chalcogenide glasses and films.", "g_per_cm3": 4.13}, "thermal_conductivity": {"method": "Calculated by the harmonic theory of Allen and Feldman, in r²SCAN+rVV10 without spin, by our plane-wave PAW DFT code. That relaxed the cell's atoms again at its volume, to 0.003 eV/Å, and found its force constants by perturbation theory, at 300 eV and Γ. They were interpolated to 4×4×4 wavevectors, with the long-ranged forces of the Born charges. A mode's diffusivity sums its couplings to the others by the heat flux, and we gave that sum's delta function a Gaussian's standard deviation of 0.44 meV, which is four spacings of the lower half of the modes. The modes have Bose–Einstein statistics, and the structure is frozen at every temperature. Anharmonicity, the long free paths of sound waves, any electrons' heat and a film's interfaces are left out.", "known_error": "It usually reads low, and it failed its check on changes. For about 35 chalcogenide glasses and films at room temperature, it gave a median of about 0.75 of the measured value, and 0.6 to 1.15 for eight in ten. Most bulk selenides read about 0.7, as did Ge₂Sb₂Te₅, the best-measured film, while one laboratory's films and two Te-rich glasses mostly read high. It followed the changes among bulk Ge–Ga–Se glasses, but among like tellurides it did worse than assuming none. Other temperatures are unchecked, and many such glasses soften or crystallise below 600 K.", "cautions": ["Some of these results are doubtful; see the notes after them."], "at_300_k_w_per_m_k": 0.161, "along_x_y_and_z_at_300_k_w_per_m_k": [0.159, 0.176, 0.148], "by_temperature_w_per_m_k": {"100 K": 0.145, "150 K": 0.154, "200 K": 0.158, "250 K": 0.16, "300 K": 0.161, "400 K": 0.162, "500 K": 0.163, "600 K": 0.163}, "notes_on_the_results": {"cautions": ["In this cell, some interpolated modes away from Γ are imaginary, and are left out."]}}, "dielectric_response": {"method": "Perturbation theory in r²SCAN+rVV10 by our DFT code, on one shifted k-point, with the ions' part from the harmonic modes at Γ. One soft mode can dominate that part in a cell.", "known_error": "These weren't checked against measurements, and defect levels in a quenched cell's gap can inflate them. In 99 chalcogenide cells the electronic constant was a median 6% above that of a method in VASP, and the static one 9%. In this cell, the program warned that the k-points may be too few for this response.", "electronic_dielectric_constant": 8.4, "static_dielectric_constant": 14.7, "mean_born_charges_e": {"As": 1.6, "S": -1.41, "Se": -1.27}}, "run_times": ["r²SCAN+rVV10 relaxation, perturbation theory with a field and Allen–Feldman sums in our DFT code (102 atoms): 1,027 s on 16 vCPUs (AMD EPYC)."]}